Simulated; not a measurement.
{"formula": "GeSiS3", "space_group": "P2_1/c", "property": "point defect", "of": {"defect": "Ge vacancy"}, "method": {"name": "r²SCAN+rVV10 supercell at one k-point, searched from several starting structures in PBEsol, corrected for its size, and set against HSE06's band edges", "program": "VASP 6.6.1, with our DFT code for the band edges and the permittivity, and pydefect 0.10.1 for the correction", "known_error": "This sort of defect wasn't checked systematically, but donors' levels deeper than 0.1 eV were 0.4 eV from measured ones on average, and anion vacancies' 0.6 eV, and localised holes were up to 0.8 eV too deep; formation energies were 0.5 eV off for Schottky and Frenkel pairs, nearly all in halides, and a like calculation of neutral oxygen vacancies was 0.8 eV off."}, "notes": ["Charges from +2 to −2 were calculated, in a supercell of 60 atoms whose images lie 10.5 Å apart. There, at one mean-value k-point, away from Γ, VASP relaxed 36 defect structures with PBEsol, and then, with r²SCAN+rVV10, the best at each charge that the defect held. A relaxation stops, often at its first step in the second functional, once it is predicted to gain under 4 meV more in the first or 8 meV in the second, and that gain is counted. One that runs out of steps may have up to 50 meV left. The size correction (after Kumagai and Oba) uses a static permittivity of 5.9 to 14.5 by axis.", "The remaining notes are on the crystal's structure and ground state.", "The gap in r²SCAN+rVV10 is typically 20 to 30% too narrow, by our tests."], "caution": "Some of these results are doubtful; see the notes after them.", "values": {"host_band_gap_eV": 2.9, "stable_charges": [0, -1, -2], "further_charges_may_be_stable": true, "transition_levels": [{"charges": "0/-1", "above_valence_band_eV": null, "below_conduction_band_eV": null}, {"charges": "-1/-2", "above_valence_band_eV": 1.37, "below_conduction_band_eV": 1.53, "kind": "hole localised at the defect"}], "formation_energy_with_fermi_level_at_valence_band_top_eV": {"0": 1.67, "-1": 2.36, "-2": 3.73}, "formation_energy_with_fermi_level_in_mid_gap_eV": 0.83, "growth_for_these_energies": {"favours_the_defect": "most", "chemical_potentials_from_elements_at_0_K_eV": {"Ge": 0.0}, "in_equilibrium_with": ["the phases into which the crystal would decompose, in its place", "elemental Ge"]}, "unpaired_electrons": {"0": 0, "-1": 1, "-2": 0}}, "structure": {"cell": {"a": 7.05, "b": 10.491, "c": 6.562, "beta": 107.14}, "sites": [["Ge", "4e", 0.1244, 0.0429, 0.2774], ["Si", "4e", 0.3083, 0.7245, 0.4861], ["S", "4e", 0.0492, 0.664, 0.9], ["S", "4e", 0.2169, 0.5296, 0.4398], ["S", "4e", 0.5084, 0.7355, 0.8039]], "relaxed_in": "r²SCAN+rVV10", "starting_structure": "a calculated one from the Alexandria database"}, "ground_state": {"method": "r²SCAN+rVV10", "program": "our DFT code", "energy_above_hull_meV_per_atom": 26, "magnetic_order": "none"}, "notes_on_the_results": {"notes": ["Aligned by the mean electrostatic potential, HSE06's valence-band top lies 0.27 eV below r²SCAN+rVV10's, and its conduction-band bottom 0.30 eV above r²SCAN+rVV10's, whose gap is 2.33 eV with the supercell's settings. Unless it is said below, a deep level stays put while those edges move, so its depth changes by that edge's shift.", "The level (0/−1) isn't settled, since if the localised hole comes out too deep, it comes out too near the valence band. The crossing (0/−2) doesn't depend on that, and lies 1.03 eV above the valence-band top. At the level (−1/−2) the hole is localised on and around one Ge (one with 3 S neighbours). Its energy is taken from the orbital that it empties, in the distorted cell with that orbital filled, since r²SCAN would spread it out, and moves with the valence-band top from r²SCAN to HSE06. In our tests holes that spread this far over their neighbours came out 0.2 to 0.3 eV too deep in a cell of the usual size.", "At a charge of −2, its 3 nearest S (at first 2.41 to 2.60 Å away) move by under 0.05 Å on average. At a charge of 0, its 3 nearest S (at first 2.41 to 2.60 Å away) move about 0.05 Å inwards, and two S have formed a bond of 2.09 Å. At a charge of −1 the defect has the localised hole. 42% of its orbital is on one Ge, with 43% in all on three S nearby. The Ge's 3 bonds to S, of 2.38 to 2.49 Å, shorten by between 0.13 and 0.16 Å. The Ge moves 0.35 Å relative to those neighbours.", "These energies put the crystal 26 meV per atom above its competing phases of other formulas, which is within the functional's error, so it is taken as level with them, which narrows the chemical potentials' range or fixes them.", "The following capture's numbers are only for information, and aren't settled, since the carrier is loosely trapped, and in GaN such a one's emission came out 0.8 eV too low. At a charge of −1 the defect can capture an electron from the conduction-band bottom, which frees 1.53 eV. The atoms then move, by 4.0 amu^½ Å in mass-weighted distance, and give 0.69 eV to phonons, so the emission peaks at 0.84 eV. Of that relaxation, 0.13 eV is the correction for the cell's size, mostly for the ions' polarisation beyond it. The motion and its forces are only those within the cell. By the forces that set off that motion, the phonons' mean energy is 38 meV, and so the Huang–Rhys factor is 18. That makes the band 0.38 eV wide at half its height in the cold, and 0.48 eV at 300 K. The two states' parabolas cross 0.25 eV up, which is the classical barrier to capture without light. Any error in HSE06's gap passes into these energies.", "At a charge of +2 at least one starting structure didn't settle, or rearranged the whole cell, and is left out. At a charge of 0 or above, the vacancy's holes can bond the anions around it in many ways. So further starting structures brought those anions together, or moved one towards the empty site. The most promising new structures, if any, were also relaxed in r²SCAN+rVV10, and count where it finds them clearly lower. A still lower one isn't ruled out. At a charge of +2, r²SCAN+rVV10's own state would be stable. It is left out, since this method can't put a further hole's energy on the same footing as the trapped first one's, so the defect may well turn positive.", "These further numbers aren't settled. A state at a charge of +2 isn't counted, since this method can't put a further, loosely held hole on the same footing as the trapped first one. If it is counted, then by r²SCAN+rVV10's own states, at +2, +1, 0, −1 and −2, without the trapped one, (+2/0) lies 0.22 eV above the valence-band top.", "By this method a hole also traps itself in the perfect crystal, by perhaps 0.18 eV, so no more than the rest of its depth binds it to the defect.", "These numbers aren't settled, and are only for information. Counted from the valence-band top, the runs put the level (0/−1) at 0.68 eV.", "With the Fermi level less than 1.04 eV below the conduction-band bottom its energy is below zero, so it would form until it had pushed the Fermi level back.", "HSE06 often makes so wide a gap too narrow, by a few tenths of an eV or, in the widest, by over 2 eV, so levels may lie further from one edge or both than is given, and one just inside the true gap may be missed. The edges' error also passes into the formation energies of charged states, and of those with a shallow or localised carrier."]}, "run_times": {"this_property": ["Our DFT code, r²SCAN single point, 2 runs (20 atoms): 10 s (24 k-points) and 17 s (90 k-points) on 4 vCPUs (Intel Xeon 6975P-C).", "Our DFT code, r²SCAN single point with band energies, 3 runs (20 atoms, 24 k-points): from 11 s (bands at 17 k-points) to 36 s (bands at 78 k-points) on 4 vCPUs, summing to 65 s.", "Our DFT code, r²SCAN single point with band energies (20 atoms, 48 k-points, bands at 4 k-points): 3 s on one H100 GPU.", "Our DFT code, HSE06 single point with band energies (20 atoms, 24 k-points, bands at 2 k-points): 3.9 min on 16 vCPUs (AMD EPYC).", "Our DFT code, r²SCAN DFPT Γ-point phonons, permittivity and Born charges with their ground state (20 atoms, 32 k-points, further k-points of its own for the field's response): 2.5 min on 4 vCPUs (AMD EPYC 9R45).", "pydefect, finite-size charge corrections, 38 runs: 2 to 8 s each on 4 vCPUs (AMD EPYC), summing to 1.9 min.", "Its runs, timed or not, include those on the perfect crystal, and any on an element, but not those behind its hull of competing phases."]}}